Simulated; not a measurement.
{"formula": "YNi2B2C", "space_group": "I4/mmm", "property": "sound speeds, the Debye temperature, and rough estimates of the thermal conductivity", "method": {"name": "Christoffel's equation for sound, starting from the crystal as relaxed in r²SCAN+D4", "program": "dft", "run_in": "r²SCAN+D4", "by_quantity": ["Debye temperature, longitudinal speed of sound, transverse speed of sound: r²SCAN+D4, from the elastic constants"], "in_general": "The elastic constants, from strained cells in the ground state's own method, give the speeds and the Debye temperature. Cahill's model gives the conductivity of a glass, and Slack's formula a rough one for the crystal, with no scattering calculated and the anharmonicity guessed from Poisson's ratio. In our test on 51 measured crystals, with r²SCAN's elastic constants, Slack's was typically off by a factor of 2.6, either way. The ground state's own program gives the stresses. Our own scripts fit the elastic constants to them, and apply the published formulas."}, "structure": {"cell": {"a": 3.508, "c": 10.374}, "sites": [["Y", "2a", 0, 0, 0], ["Ni", "4d", 0, 0.5, 0.25], ["B", "4e", 0, 0, 0.3563], ["C", "2b", 0, 0, 0.5]], "relaxed_in": "r²SCAN+D4", "starting_structure": "a calculated one from the Materials Project"}, "values": {"longitudinal_sound_speed_of_a_polycrystal_in_km/s": 7.05, "shear_sound_speed_of_a_polycrystal_in_km/s": 3.66, "Debye_mean_of_the_sound_speeds_in_km/s": 4.06, "highest_sound_speed_in_any_direction_in_km/s": 7.71, "lowest_sound_speed_in_any_direction_in_km/s": 3.32, "acoustic_impedance_of_a_polycrystal_in_MRayl": 44.0, "Debye_temperature_from_the_elastic_constants_in_K": 549, "least_lattice_thermal_conductivity_at_300_K_by_Cahill's_model_in_W/(m_K)": 1.31, "lattice_thermal_conductivity_at_300_K_by_Slack's_formula_in_W/(m_K)": null}, "notes_on_the_results": {"notes": ["Sound, from the elastic constants by the DFT code's r²SCAN+D4: in a polycrystal 7.05 km/s lengthwise and 3.66 in shear, from a bulk modulus of 199 GPa, a shear modulus of 83.5 GPa and a density of 6.24 g/cm³. Its acoustic impedance is 44.0 MRayl.", "The three waves' speeds in km/s are 7.02, 4.78 and 3.32 along a; 6.80, 3.32 and 3.32 along c. Over all directions they range from 3.32 to 7.71.", "Debye temperature: 549 K, from a mean speed of 4.06 km/s, which is over the single crystal's directions and weights the slowest waves most.", "Cahill's model gives 1.31 W/(m K) at 300 K for the conductivity that its lattice would have as a glass, which is roughly the least that it could have.", "In r²SCAN+D4 it is a metal, whose electrons carry and scatter heat, so Slack's estimate is left out.", "A scan of these strained cells with the program dftd4 found no sharp step in D4."]}, "run_times": {"this_calculation": ["r²SCAN+D4 relaxation in a fixed cell for the elastic constants, 5 runs (6 atoms, 19×19×19 k-mesh): from 32 s (3 steps) to 2.1 min (4 steps) on 16 vCPUs, summing to 5.5 min.", "dftd4, D4 dispersion coefficients under strain (6 atoms): 1 s on 4 vCPUs (AMD EPYC).", "Together these used 89 vCPU-minutes."]}}